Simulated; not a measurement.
{"formula": "GeO2", "space_group": "P6_222", "property": "relaxed structure and formation energy", "method": {"name": "r²SCAN", "program": "dft", "known_error": "On oxides and halides in our tests, it missed measured formation enthalpies by 0.07 eV per atom and volumes by 1% on average. Its competing phases and elements may have used any of our builds. Put on one zero, their energies agreed within 0.13 meV per atom in nine of ten, but about one magnetic run in fifty ended in another state."}, "notes": ["A learned potential took the relaxation's first steps, and DFT finished it. No distortion of lower symmetry was looked for, except any that an order of spins or orbitals brings, so the crystal may be unstable against one.", "The hull is built from a list of measured and predicted phases of these elements, in the same method. Most of those were relaxed by a learned potential and then loosely by DFT, which in a few left the potential's cell as it was.", "The formation energy is relative to diamond Ge and O₂ molecules.", "The gap in r²SCAN is typically 20 to 30% too narrow, by our tests."], "structure": {"cell": {"a": 5.369, "c": 5.888}, "sites": [["Ge", "3c", 0.5, 0, 0], ["O", "6j", 0.1994, 0.3988, 0.5]], "relaxed_in": "r²SCAN", "before_relaxation": {"source": "a calculated one from the Alexandria database", "space_group": "P6_222", "cell": {"a": 5.418, "c": 5.94}, "sites": [["Ge", "3c", 0.5, 0, 0], ["O", "6j", 0.1977, 0.3954, 0.5]]}}, "values": {"formation_energy_eV_per_atom": -1.684, "energy_above_hull_meV_per_atom": 134, "cohesive_energy_eV_per_atom": 4.87, "band_gap_eV": 4.03, "gap_is_direct": false, "least_direct_gap_eV": 4.1, "density_g_per_cm3": 3.55, "volume_Å3_per_atom": 16.33, "magnetic_order": "none", "dimensions_of_bonding": 3, "is_polar": false, "nearest_neighbours_Å": {"Ge–O": 1.73}, "neighbours": {"Ge": "4 O at 1.73 Å [GeO₄ tetrahedron, angles 103 to 115°]", "O": "2 Ge at 1.73 Å (148° apart)"}, "shortest_distances_of_other_pairs_Å": {"Ge–Ge": 3.33}, "lowest_mixture_of_other_formulas": [{"formula": "Ge7O16", "space_group": "P-43m", "share_of_atoms": 0.697, "formation_energy_eV_per_atom": -1.255, "structure_is_from": "the Materials Project"}, {"formula": "Ge2O3", "space_group": "R-3", "share_of_atoms": 0.303, "formation_energy_eV_per_atom": -1.557, "structure_is_from": "OQMD"}], "energy_above_that_mixture_meV_per_atom": -338}, "measured": ["Measured on GeO2 (rutile, P42/mnm): band gap 4.68 eV (10 K, optical absorption).", "Measured on GeO2 (rutile, P42/mnm): band gap 4.68 eV.", "Measured on GeO2 (phase not stated): cohesive energy 5.01 eV per atom (heats of formation).", "Measured on GeO2 (tetragonal, P42/mnm): density 6.3 g/cm³.", "Measured on GeO2 (phase not stated): density 4.25 g/cm³.", "Measured on GeO2 (tetragonal, P42/mnm): density 6.239 g/cm³ (298 K).", "Measured on GeO2 (phase not stated): formation enthalpy -131.7 kcal/mol (298 K).", "Measured on GeO2 (phase not stated): formation enthalpy -580 kJ/mol (298 K).", "Measured on GeO2 (P42/mnm): volume 9.20 Å³/atom (diffraction).", "Measured on GeO2 (P42/mnm): volume 9.26 Å³/atom (diffraction)."], "notes_on_the_results": {"notes": ["Through its 4 O, Ge shares corners with 4 Ge (Ge–O–Ge 148°).", "The crystal lies 134 meV per atom above another structure of this formula, one from the Materials Project in space group P4_2/mnm. That structure has a formation energy of −1.818 eV per atom and 9.3 Å³ per atom, and is listed with 6 atoms in its primitive cell. On its own mesh of k-points, that structure's gap is 2.5 eV in r²SCAN.", "No moments survive from a start with parallel spins.", "The band gap is indirect, from M to Γ. The least direct gap lies at Γ."]}, "run_times": {"relaxation_and_ground_state": ["The learned potential PET-MAD, first guess at the structure, which DFT may not use (9 atoms): 14 s on 4 vCPUs (AMD EPYC).", "r²SCAN single point, 2 runs (9 atoms): 13 s (100 k-points, spin-polarised) and 13 s (7×7×7 k-mesh) on 4 vCPUs (Intel Xeon).", "r²SCAN relaxation (9 atoms, 100 k-points, 4 steps): 11 s on 4 vCPUs (Intel Xeon).", "r²SCAN single point with band energies, 2 runs (9 atoms, 100 k-points): 10 s (bands at 12 k-points) and 18 s (bands at 59 k-points) on 4 vCPUs (Intel Xeon).", "Together these used 5.3 vCPU-minutes."]}}